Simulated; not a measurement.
{"formula": "Li3AgO3", "space_group": "P4_2/mnm", "property": "spin–orbit splittings at the band edges", "method": {"name": "r²SCAN with spin–orbit coupling", "program": "dft", "known_error": "In our tests on 11 semiconductors with no atom heavier than tellurium, r²SCAN's split-off energies were typically 5% under the measured ones (in Carrier and Wei, arXiv:cond-mat/0403409), while its gaps are usually too narrow, and its spin splittings have had only one test against measurement (Sakano et al., arXiv:1205.3005)."}, "notes": ["The bands, and so the gap, were made self-consistent with spin–orbit coupling, with no atom moved.", "The crystal has an inversion, which with time reversal keeps every level twofold, so no band's spins are split.", "Coordinates of k are in the reciprocal axes of the conventional cell.", "The remaining notes are on the crystal's structure and ground state.", "In our tests on oxides and fluorides of Cu or Ag that is beyond divalent, the gap in r²SCAN was typically 45 to 65% narrower than HSE06's, which may itself be too wide."], "values": {"r²SCAN_gap_without_the_coupling_eV": 1.66, "r²SCAN_gap_with_the_coupling_eV": 1.67, "valence_top_at": "near k = (0, 0, 0.08)", "conduction_bottom_at": "A", "valence_spin_splitting_meV": 0, "valence_spin_splitting_coefficient_α_eV_Å": 0, "conduction_spin_splitting_meV": 0, "conduction_spin_splitting_coefficient_α_eV_Å": 0}, "structure": {"cell": {"a": 9.117, "c": 3.527}, "sites": [["Li", "4f", 0.1704, 0.1704, 0], ["Li", "8i", 0.1442, 0.5915, 0], ["Ag", "4f", 0.3835, 0.3835, 0], ["O", "4g", 0.3921, 0.6079, 0], ["O", "8i", 0.1663, 0.3826, 0]], "relaxed_in": "r²SCAN", "starting_structure": "a calculated one from the Open Quantum Materials Database"}, "ground_state": {"method": "r²SCAN", "program": "dft", "energy_above_hull_meV_per_atom": 0, "magnetic_order": "none"}, "notes_on_the_results": {"notes": ["Without the coupling, neither edge is a threefold level that lies clear of the other bands, so no split-off energy is given."]}, "run_times": {"this_property": ["r²SCAN+SOC single point with band energies (28 atoms, 32 k-points, with a search for the band edges over many further k-points): 11 s on 16 vCPUs (AMD EPYC)."]}}